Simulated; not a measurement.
{"subject": "a clean grain boundary", "material": "Ta (bcc)", "boundary": "Σ33 (554)[1-10] symmetric tilt boundary", "method": "Plane-wave PAW DFT in our DFT code, at 0 K, without vibrations or spin–orbit coupling. The cell is a periodic bicrystal of 62 atoms, with two equivalent boundaries about 13 Å apart. r²SCAN relaxed its atoms (to 0.01 eV/Å, from a shaken start in place of the program's test for saddles) and its third vector, with the other two held at r²SCAN's bulk lattice. The boundary's energy is the bicrystal's excess over the perfect crystal, on the same k-points in the plane. The work of separation is the energy to part one boundary into two faces in the same repeat, so it has no plastic work and no larger reconstruction. The faces are as the cut leaves them, and may keep part of the boundary. r²SCAN relaxed the faces on a coarser mesh, and their energy is on the bicrystal's. The values in PBEsol and RPBE are single points on r²SCAN's structures, scaled evenly to each method's own bulk volume. The bicrystal's mesh has 80 k-points, a Gaussian smearing of 0.15 eV is extrapolated to none, and the smooth cutoff's middle is 450 eV in r²SCAN, 450 eV in PBEsol and 450 eV in RPBE. The search for lower electronic states was on for these energies.", "search": "Potentials only proposed the structures. 4,412 trials, many with annealing, varied the grains' slide and the boundary's number of atoms, in repeats of up to 2 coincidence cells. Most ran on the learned potential NEP89, and the learned potential PET-MAD ranked the best. The first two searches, which were independent, ended on the same energy. r²SCAN relaxed 4 candidates, and this is the lowest that ended soundly, or the simplest within 0.003 J/m² plus 0.7% of it. The cut is the weakest that the potential found among 47 flat and wavy ones, with the two weakest compared in r²SCAN.", "lab_check": "This sort missed its lab check, of clean boundaries in metals. The median of three of our higher-energy boundaries stood for a polycrystal. The energies were measured hot, and ours are at 0 K. Works of separation are unchecked.", "our_tests": "These are of samples from all our crystals. Of 62 boundaries searched again, about three times as long and from other seeds, 4 fell by 3 to 5% in energy and no other by over 1%. In 30, grains 1.7 times as thick changed the energy by 1.3% on average (at most 6.5%), and the excess volume by 0.03 Å (10% of its mean). Relaxing 13 again, with no symmetry and the program's own tolerances and test for saddles, left 12 within 0.5%, while one grain of the other transformed. On six, VASP's r²SCAN was within 3% of our DFT code's in the work of separation, and in the energy within 4%, or 0.003 J/m² for a twin of 0.02.", "geometry": {"relation": "The upper grain is the lower one turned by 180° about the boundary's normal.", "disorientation_deg": 59.0, "lower_grain's_directions": {"x": "[1-10]", "y": "[22-5]"}, "r²SCAN_lattice_constants_A": [3.305, 3.305, 3.305], "in_series": ["symmetric tilt about [1-10], at 121.0° (the tilt angle, which is 0° on (001))"]}, "boundary_energy_J_m2": {"r²SCAN": 1.503, "PBEsol": 1.53, "RPBE": 1.394}, "work_of_separation_J_m2": {"r²SCAN": 4.36, "PBEsol": 4.42, "RPBE": 3.7}, "agreement": "The methods agree on the sign of the boundary's energy, and span 9% of r²SCAN's value. The methods agree on the sign of the work of separation, and span 17% of r²SCAN's value.", "r²SCAN_plain_faces": {"about": "r²SCAN relaxed the perfect crystal's slab, 14 Å thick or more and in its smallest repeat, at the flat cut on this plane that the potential found weakest. Where the grains' planes differ, it's the mean of their two slabs. The work to those faces is the work of that cleaving less the boundary's energy.", "work_of_cleaving_the_perfect_crystal_J_m2": 5.89, "work_of_separation_to_those_faces_J_m2": 4.38}, "r²SCAN_form": {"about": "A bond joins atoms within 3.99 Å. An atom is disturbed if its nearest shells, of twelve or more atoms, lie, as a root mean square, over a tenth of the shortest bond from their places in either grain. A hole's radius is the distance from its middle to the nearest nucleus. Counts are for one boundary.", "excess_volume_A3_per_A2": 0.12, "repeat_in_coincidence_cells": 1, "repeat's_area_A2": 44.4, "the_boundary's_plane_is": "no mirror or glide plane", "disturbed_atoms_per_nm2": 31.6, "net_bonds_missing_per_nm2": 4.5, "bonds_cut_in_separation_per_nm2": 58.6, "shortest_distances_A": {"bicrystal": {"Ta–Ta": 2.52}, "bulk": {"Ta–Ta": 2.86}}, "roomiest_hole's_radius_A": {"bicrystal": 2.13, "bulk": 1.85}}, "r²SCAN_sites": {"about": "The 12 most disturbed of the boundary's unlike sites, and then the bulk's.", "columns": ["element", "height_over_the_boundary_A", "in_each_repeat", "bonds", "shortest_bond_A", "mean_bond_A", "voronoi_volume_A3", "bader_charge_e"], "rows": [["Ta", 0.15, 1, 12, 2.52, 2.97, 16.9, -0.33], ["Ta", 0.25, 1, 12, 2.7, 2.95, 17.7, -0.17], ["Ta", 1.65, 1, 12, 2.61, 2.93, 17.2, -0.22], ["Ta", -1.24, 1, 14, 2.8, 3.11, 19.6, 0.23], ["Ta", 0.22, 1, 16, 2.82, 3.2, 19.6, 0.19], ["Ta", 0.73, 1, 14, 2.73, 3.15, 19.5, -0.06], ["Ta", -2.31, 1, 13, 2.52, 3.01, 17.1, -0.21], ["Ta", -2.41, 1, 12, 2.7, 2.98, 18.0, -0.18], ["Ta", -0.95, 1, 14, 2.61, 3.09, 17.5, -0.12], ["Ta", -1.43, 1, 14, 2.85, 3.11, 19.6, 0.15], ["Ta", 1.93, 1, 16, 2.8, 3.21, 19.2, 0.12], ["Ta", -3.11, 1, 15, 2.78, 3.18, 19.4, 0.08], ["Ta", "bulk", null, 14, 2.86, 3.05, 18.0, 0.0]]}, "r²SCAN_other_forms": [{"repeat_in_coincidence_cells": 2, "boundary_energy_J_m2": 1.512, "excess_volume_A3_per_A2": 0.14}, {"repeat_in_coincidence_cells": 2, "boundary_energy_J_m2": 1.528, "excess_volume_A3_per_A2": 0.14}], "r²SCAN_structure": {"about": "The relaxed bicrystal, in Cartesian Å. One boundary lies at z = 12.73, and the other at about 0.", "cell": [[4.674, 0.0, 0.0], [2.337, 9.492, 0.0], [0.0, 0.0, 25.451]], "atoms": ["Ta 3.51 2.77 0.15", "Ta 1.17 1.19 0.22", "Ta 5.84 6.80 0.25", "Ta 3.51 5.44 0.73", "Ta 3.51 0.03 1.65", "Ta 1.17 4.05 1.67", "Ta 3.51 8.01 1.93", "Ta 3.51 2.64 2.73", "Ta 5.84 6.63 2.98", "Ta 1.17 1.16 3.36", "Ta 3.51 5.22 3.76", "Ta 5.84 9.21 4.27", "Ta 1.17 3.78 4.61", "Ta 3.51 7.76 4.97", "Ta 3.51 2.34 5.45", "Ta 5.84 6.34 5.81", "Ta 1.17 0.91 6.23", "Ta 3.51 4.89 6.66", "Ta 5.84 8.95 7.02", "Ta 1.17 3.48 7.49", "Ta 3.51 7.51 7.77", "Ta 3.51 2.06 8.29", "Ta 5.84 6.04 8.68", "Ta 1.17 0.62 9.04", "Ta 3.51 4.60 9.62", "Ta 5.84 8.70 9.85", "Ta 1.17 3.13 10.31", "Ta 3.51 7.26 10.41", "Ta 3.51 1.77 11.30", "Ta 5.84 5.67 11.48", "Ta 1.17 0.21 11.78", "Ta 3.51 6.73 12.88", "Ta 5.84 8.30 12.95", "Ta 1.17 2.70 12.98", "Ta 3.51 4.06 13.45", "Ta 3.51 9.46 14.38", "Ta 5.84 5.45 14.40", "Ta 3.51 1.48 14.65", "Ta 3.51 6.85 15.46", "Ta 1.17 2.86 15.70", "Ta 5.84 8.33 16.08", "Ta 3.51 4.28 16.48", "Ta 1.17 0.28 17.00", "Ta 5.84 5.71 17.34", "Ta 3.51 1.73 17.70", "Ta 3.51 7.15 18.17", "Ta 1.17 3.16 18.54", "Ta 5.84 8.58 18.95", "Ta 3.51 4.60 19.39", "Ta 1.17 0.54 19.74", "Ta 5.84 6.01 20.21", "Ta 3.51 1.99 20.50", "Ta 3.51 7.43 21.01", "Ta 1.17 3.45 21.40", "Ta 5.84 8.87 21.77", "Ta 3.51 4.90 22.34", "Ta 1.17 0.79 22.58", "Ta 5.84 6.37 23.04", "Ta 3.51 2.23 23.14", "Ta 3.51 7.72 24.02", "Ta 1.17 3.82 24.21", "Ta 5.84 9.29 24.50"]}, "notes_on_the_results": {"doubts": ["In r²SCAN the cleaved cell is spin-polarised."]}, "run_times": ["search for the boundary's low forms, on the learned potential NEP89 (in LAMMPS) and the learned potential PET-MAD, 2 runs: 710 to 845 s each on 16 vCPUs (AMD EPYC, Intel Xeon).", "r²SCAN relaxation of the bulk, in our DFT code (1 atoms): 16 s on 16 vCPUs (AMD EPYC).", "r²SCAN relaxation of one form of the boundary, with single points of it and of the perfect crystal, in our DFT code, 4 runs (62 to 122 atoms): 369 to 2,333 s each on 16 vCPUs (AMD EPYC, Intel Xeon, Intel Xeon 6975P-C).", "r²SCAN single points of the bicrystal and the perfect crystal, in our DFT code (62 atoms): 2,524 s on 16 vCPUs (Intel Xeon).", "search for the weakest cut, on the learned potential PET-MAD (62 atoms): 46 s on 16 vCPUs (AMD EPYC).", "r²SCAN relaxation and single point of the cleaved cell, in our DFT code, 2 runs (62 atoms): 7,432 to 9,455 s each on 16 vCPUs (Intel Xeon).", "PBEsol relaxation of the bulk, in our DFT code (1 atoms): 15 s on 16 vCPUs (AMD EPYC).", "PBEsol single points of the bicrystal and the perfect crystal, in our DFT code (62 atoms): 26 s on one H100.", "PBEsol single point of the cleaved cell, in our DFT code (62 atoms): 37 s on one H100.", "RPBE relaxation of the bulk, in our DFT code (1 atoms): 19 s on 16 vCPUs (AMD EPYC).", "RPBE single points of the bicrystal and the perfect crystal, in our DFT code (62 atoms): 28 s on one H100.", "RPBE single point of the cleaved cell, in our DFT code (62 atoms): 34 s on one H100.", "r²SCAN single points of the bicrystal and the perfect crystal, in our DFT code, 2 runs (122 atoms): 124 to 133 s each on one H100.", "search for the perfect crystal's weakest flat cut, on the learned potential PET-MAD (35 atoms): 28 s on 8 vCPUs (Intel Xeon).", "r²SCAN relaxation and single point of the cleaved cell, in our DFT code (35 atoms): 76 s on one H100."]}